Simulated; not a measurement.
{"material": "amorphous Ta₄₆Si₃₆Hf₁₈ oxide", "family": "amorphous high-κ oxides", "design": {"base": "Ta", "second": "Si", "second_percent": 36, "third": "Hf", "third_percent": 18, "fourth": null, "fourth_percent": 0, "nitrogen": 0}, "nominal_atomic_percent": {"Hf": 5.57, "O": 69.04, "Si": 11.15, "Ta": 14.24}, "method": "One cell of this glass, which learned potentials quenched from the melt and DFT then relaxed. One cell's values scatter about the glass's. Springs kept the hot anions from pairing. So fast a quench leaves more disorder than a real glass has, and the composition may really crystallise or unmix. VASP then calculated the cells in r²SCAN+rVV10 at one k-point, without spin. A cell counts as relaxed if no force is over 0.15 eV/Å. A learned potential proposes how the ions follow a strain or a field, and directions in which it slides are pinned. That can leave one cell's modulus a fifth too high. The moduli are Voigt's averages, an upper bound. Neighbours are counted within 1.32 times the cation's usual distance to its three nearest anions, and their means are over the cations. The mean bond length averages each kind of bond's median. The formation energy is from the elements' crystals and molecules, whose runs had their own cutoff and k-meshes, with no correction. The electrons' responses are plain r²SCAN's. The spectrum is of independent electrons on a finer mesh, with the empty bands raised by HSE06's shift. Tauc's line is fitted where α is 30,000 to 200,000 per cm, and no gap is given where it ends well below the cells' lowest transitions. The index is at 633 nm, from ε∞ in a finite field, with that spectrum's dispersion.", "check_against_measurements": {"summary": "Against measurements on dense films and bulk glasses of oxides and oxynitrides, this method's mean error, and its root-mean-square error in a change, were: density 1% low and 5% (45 cases); Young's modulus 18% low and 21% (29 cases); index 1% high and 3% (34 cases); dielectric constant κ 3% low and 37% (76 cases); Tauc gap 13% low and 23% (31 cases, and 1 with no value). Over amorphous materials of all sorts, they were 1% high and 2% for 50 bond lengths, and 1% high and 13% for 53 coordination numbers. No formation energy or thermal conductivity was compared.", "properties": {"density": {"bar": "met", "least_change_taken_as_resolved": "12%"}, "Young's modulus": {"bar": "missed, with an error in a change of 21% (23% among films), against a bar of 11% and 64% for predicting no change", "least_change_taken_as_resolved": "26%"}, "refractive index": {"bar": "missed, with an error in a change of 4.1% among films, against a bar of 3.5% and 19% for predicting no change", "least_change_taken_as_resolved": "7%"}, "dielectric constant κ": {"bar": "missed, with an error in a change of 37% (45% among films), against a bar of 15% and 90% for predicting no change", "least_change_taken_as_resolved": "57%"}, "Tauc gap": {"bar": "missed, with an error in a change of 23%, against a bar of 9% and 39% for predicting no change", "least_change_taken_as_resolved": "26%"}, "mean bond length": {"bar": "missed, with an error in a change of 2.7% among films, against a bar of 2% and 22% for predicting no change", "least_change_taken_as_resolved": "4%"}, "mean coordination number": {"bar": "missed, with an error in a change of 13% (15% among films), against a bar of 10% and 69% for predicting no change", "least_change_taken_as_resolved": "17%"}}}, "atoms_in_the_cell": {"Hf": 6, "O": 69, "Si": 11, "Ta": 14}, "density_g_per_cm3": 6.059, "youngs_modulus_gpa": 95.329, "mean_coordination": 5.032, "mean_bond_length_angstrom": 1.874, "formation_energy_ev_per_atom": -3.113, "bulk_modulus_gpa": 72.487, "shear_modulus_gpa": 37.214, "failures": [], "structure_from_the_learned_potential": {"cubic_cell_side_angstrom": 11.136, "positions_angstrom": {"Hf": [[7.599, 3.89, 6.105], [3.62, 10.298, 7.361], [9.659, 7.077, 5.834], [1.555, 6.904, 6.839], [6.056, 2.25, 3.294], [9.105, 0.499, 6.589]], "O": [[11.045, 8.276, 7.063], [5.174, 0.138, 8.786], [8.768, 2.426, 6.441], [6.587, 6.496, 8.971], [7.128, 9.077, 3.316], [5.543, 3.618, 1.88], [4.636, 4.89, 9.749], [4.264, 2.377, 7.872], [5.731, 2.55, 5.389], [4.873, 8.634, 1.6], [0.947, 1.874, 10.413], [7.802, 4.282, 10.744], [3.801, 7.508, 10.225], [3.062, 6.411, 5.679], [8.93, 2.29, 9.409], [9.38, 0.949, 0.462], [2.541, 1.216, 1.456], [2.268, 4.148, 10.838], [2.292, 7.847, 2.521], [6.789, 9.146, 9.26], [9.311, 10.438, 2.779], [6.073, 0.351, 2.937], [3.195, 3.184, 5.69], [0.824, 9.541, 4.049], [0.489, 8.902, 9.685], [1.703, 10.598, 6.329], [8.22, 8.013, 6.935], [1.675, 0.913, 4.014], [7.928, 2.45, 1.855], [7.611, 0.088, 7.871], [0.613, 10.804, 0.668], [2.446, 8.566, 7.519], [10.16, 6.754, 9.205], [6.114, 2.602, 9.751], [0.21, 5.912, 2.659], [6.049, 4.175, 7.419], [3.725, 1.536, 10.362], [9.274, 6.493, 0.334], [10.853, 8.413, 1.619], [7.07, 0.34, 10.522], [4.631, 8.572, 4.503], [2.273, 10.854, 8.911], [4.131, 4.889, 3.829], [1.658, 3.872, 3.547], [8.578, 5.5, 5.501], [9.491, 8.233, 4.186], [10.161, 3.544, 3.388], [0.282, 3.618, 1.251], [8.224, 10.437, 5.235], [7.612, 3.373, 4.072], [4.129, 0.583, 6.047], [3.68, 10.669, 3.119], [3.717, 6.016, 1.126], [1.436, 6.974, 0.014], [9.413, 9.199, 10.885], [6.554, 6.141, 0.757], [2.092, 5.831, 8.491], [10.644, 0.406, 5.298], [2.9, 9.847, 0.24], [3.826, 2.264, 3.406], [10.463, 10.952, 7.965], [0.496, 6.96, 5.002], [11.008, 4.115, 9.843], [5.162, 9.062, 7.178], [8.397, 4.988, 2.155], [8.345, 4.664, 8.121], [5.928, 6.44, 3.411], [10.947, 5.52, 6.964], [5.874, 6.646, 6.31]], "Si": [[6.763, 10.746, 9.109], [3.121, 3.639, 4.141], [2.889, 0.911, 2.975], [0.911, 10.929, 4.922], [0.858, 3.39, 10.912], [0.317, 4.311, 2.722], [8.554, 9.579, 3.932], [8.064, 5.528, 0.682], [4.364, 2.166, 6.255], [8.65, 3.55, 2.827], [4.822, 1.719, 9.232]], "Ta": [[4.728, 6.736, 4.912], [6.416, 4.618, 9.143], [5.257, 5.445, 1.967], [5.338, 9.672, 3.079], [2.967, 5.754, 10.102], [3.173, 8.127, 0.774], [6.579, 7.958, 7.772], [0.693, 9.741, 8.029], [9.994, 10.452, 1.013], [2.173, 0.478, 10.848], [10.703, 7.694, 10.894], [10.102, 5.067, 8.547], [7.97, 2.029, 10.827], [0.579, 7.801, 3.257]]}}, "structure_relaxed_by_dft": {"cubic_cell_side_angstrom": 11.12, "positions_angstrom": {"Hf": [[7.557, 3.893, 6.091], [3.624, 10.274, 7.361], [9.646, 7.057, 5.817], [1.559, 6.873, 6.828], [6.036, 2.238, 3.283], [9.085, 0.506, 6.577]], "O": [[11.03, 8.24, 7.052], [5.168, 0.126, 8.791], [8.74, 2.437, 6.435], [6.57, 6.498, 8.983], [7.117, 9.04, 3.321], [5.538, 3.601, 1.856], [4.619, 4.883, 9.729], [4.257, 2.355, 7.866], [5.717, 2.544, 5.38], [4.875, 8.594, 1.611], [0.963, 1.887, 10.367], [7.796, 4.3, 10.73], [3.781, 7.499, 10.203], [3.058, 6.359, 5.666], [8.967, 2.375, 9.39], [9.395, 0.958, 0.428], [2.503, 1.238, 1.455], [2.294, 4.139, 10.9], [2.292, 7.817, 2.528], [6.806, 9.136, 9.273], [9.283, 10.433, 2.76], [6.083, 0.344, 2.942], [3.175, 3.164, 5.687], [0.837, 9.532, 4.042], [0.496, 8.86, 9.655], [1.701, 10.584, 6.329], [8.24, 8.004, 6.931], [1.682, 0.921, 4.02], [7.941, 2.463, 1.826], [7.596, 0.106, 7.863], [0.622, 10.785, 0.621], [2.447, 8.542, 7.497], [10.108, 6.706, 9.189], [6.132, 2.602, 9.718], [0.198, 5.906, 2.635], [5.995, 4.185, 7.394], [3.746, 1.546, 10.378], [9.244, 6.506, 0.354], [10.846, 8.425, 1.597], [7.085, 0.371, 10.509], [4.601, 8.578, 4.529], [2.265, 10.823, 8.908], [4.146, 4.861, 3.826], [1.657, 3.876, 3.54], [8.544, 5.497, 5.473], [9.501, 8.229, 4.167], [10.136, 3.559, 3.411], [0.255, 3.58, 1.264], [8.202, 10.42, 5.23], [7.581, 3.364, 4.062], [4.129, 0.564, 6.035], [3.678, 10.656, 3.089], [3.707, 6.019, 1.121], [1.429, 6.951, 0.012], [9.4, 9.191, 10.845], [6.52, 6.152, 0.758], [2.087, 5.799, 8.476], [10.621, 0.4, 5.289], [2.923, 9.85, 0.254], [3.827, 2.259, 3.399], [10.431, 10.922, 7.951], [0.505, 6.94, 4.987], [11.044, 4.163, 9.855], [5.168, 9.048, 7.19], [8.358, 4.997, 2.169], [8.288, 4.667, 8.089], [5.913, 6.447, 3.413], [10.913, 5.509, 6.954], [5.884, 6.646, 6.316]], "Si": [[6.764, 10.734, 9.111], [3.115, 3.628, 4.139], [2.881, 0.913, 2.963], [0.912, 10.915, 4.917], [0.873, 3.39, 10.915], [0.309, 4.303, 2.722], [8.544, 9.567, 3.92], [8.03, 5.545, 0.693], [4.353, 2.15, 6.248], [8.632, 3.559, 2.832], [4.828, 1.714, 9.23]], "Ta": [[4.728, 6.731, 4.917], [6.403, 4.614, 9.119], [5.237, 5.427, 1.973], [5.33, 9.646, 3.09], [2.954, 5.736, 10.1], [3.176, 8.119, 0.78], [6.596, 7.949, 7.777], [0.69, 9.719, 8.0], [9.986, 10.431, 0.997], [2.177, 0.483, 10.821], [10.685, 7.67, 10.86], [10.067, 5.008, 8.532], [7.995, 2.062, 10.807], [0.564, 7.791, 3.247]]}}, "run_times": ["melt and quench on the learned potential PET-MAD-S 1.6 (with VASP's single points, to correct its pressure), 6 runs (97 to 100 atoms): 4,128 to 7,981 s each on 4 vCPUs (AMD EPYC, Intel Xeon).", "r²SCAN+rVV10 relaxation in VASP, 6 runs (97 to 100 atoms): 592 to 3,566 s each on 16 vCPUs (AMD EPYC, Intel Xeon).", "r²SCAN response to a field in VASP, 4 runs (97 to 100 atoms): 2,108 to 3,222 s each on 16 vCPUs (AMD EPYC).", "r²SCAN response to a field in VASP (again, by damped steps, as the Born charges had missed their sum rule), 3 runs (97 to 100 atoms): 3,183 to 4,576 s each on 16 vCPUs (AMD EPYC).", "r²SCAN+rVV10 force constants in VASP, 4 runs (97 to 100 atoms): 455 to 626 s each on 16 vCPUs (AMD EPYC, Intel Xeon).", "r²SCAN+rVV10 elastic constants in VASP, 6 runs (97 to 100 atoms): 1,067 to 2,169 s each on 16 vCPUs (AMD EPYC, Intel Xeon).", "HSE06 levels in VASP, 4 runs (97 to 100 atoms): 170 to 312 s each on 16 vCPUs (AMD EPYC, Intel Xeon).", "r²SCAN optical spectrum in VASP, 4 runs (97 to 100 atoms): 656 to 1,224 s each on 16 vCPUs (AMD EPYC, Intel Xeon)."]}